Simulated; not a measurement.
{"formula": "BaSr3Mg", "space_group": "C2/m", "property": "plasma frequency and Fermi velocity", "method": {"name": "r²SCAN", "program": "The DFT code and BoltzTraP2 26.3.1", "known_error": "In our tests on 28 metals, its plasma frequencies missed the measured ones by 13% in the median and were mostly too high, most of all in the magnets Fe and FeSn, at 1.7 and 2.6 times the measured."}, "notes": ["BoltzTraP2 interpolated the bands from 947 irreducible k-points. The sums over the Fermi surface are at 300 K, without spin–orbit coupling. The plasma frequency is Drude's, unscreened. All electrons are taken to have one mean free path λ, which isn't calculated. Correlations that make electrons heavier are left out.", "These are the figures of the magnetic order that is given, and can change much with that order."], "caution": "The crystal's structure or ground state is in some doubt; see the notes after the results.", "values": {"plasma_frequency_eV": 1.87, "rms_fermi_velocity_1e5_m_per_s": 2.71, "resistivity_times_mean_free_path_1e-16_ohm_m2": 41.2, "lowest_plasma_frequency_eV": 1.5, "highest_plasma_frequency_eV": 2.11, "resistivity_times_mean_free_path_along_best_axis_1e-16_ohm_m2": 33.6, "resistivity_times_mean_free_path_along_worst_axis_1e-16_ohm_m2": 62.1}, "structure": {"cell": {"a": 22.7, "b": 4.282, "c": 10.816, "beta": 104.93}, "sites": [["Ba", "4i", 0.0987, 0, 0.0434], ["Sr", "4i", 0.2998, 0, 0.1958], ["Sr", "4i", 0.318, 0, 0.6114], ["Sr", "4i", 0.5032, 0, 0.6901], ["Mg", "4i", 0.0998, 0, 0.5557]], "relaxed_in": "r²SCAN", "starting_structure": "a calculated one from the Alexandria database"}, "ground_state": {"method": "r²SCAN", "program": "dft", "energy_above_hull_meV_per_atom": 40, "magnetic_order": "ferromagnetic", "kind_of_order_is_decided_in_this_method": false}, "notes_on_the_results": {"notes": ["The plasma frequency is 2.11 eV along b, 1.96 at 4° from the normal to the bc plane and 1.50 at 4° from c, with a root mean square of 1.87.", "The resistivity times λ is 33.6 × 10⁻¹⁶ Ω m² along b, 37.2 normal to the bc plane and 62.1 along c, with a harmonic mean of 41.2.", "The mean plasma frequency is 1.28 eV for the majority spin and 1.37 eV for the minority spin, which add in squares. In these sums the two spins have 0.53 and 0.40 states per eV and atom, with root-mean-square velocities of 2.44 and 3.02 × 10⁵ m/s. With one relaxation time, the current's spin polarisation is 6%, in favour of the minority spin.", "The remaining notes are on the crystal's structure and ground state.", "The magnetic order is undecided, since no order with opposed spins was tried. DFT often gives a metal weak moments that the real one lacks, so this one's may not be real."]}, "run_times": {"this_property": ["r²SCAN single point with band energies, 7 runs (10 atoms, 192 k-points, spin-polarised): from 76 s (bands at 320 k-points) to 2.2 min (bands at 947 k-points) on 16 vCPUs (AMD EPYC), summing to 12 min.", "BoltzTraP2, band interpolation and Boltzmann transport, 4 runs (10 atoms, 17 bands): from 3 s (60 irreducible k-points) to 6 s (947 irreducible k-points) on 4 vCPUs (Intel Xeon), summing to 15 s.", "Together these used 3.3 vCPU-hours."]}}